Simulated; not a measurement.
{"formula": "Cd2SiO4", "space_group": "Fddd", "property": "lattice thermal conductivity", "of": {"temperature_K": 600}, "method": {"name": "the phonons' Boltzmann equation with three-phonon, four-phonon and isotope scattering, and wave-like tunnelling between branches, on forces from r²SCAN", "program": "The DFT code, phono3py 4.13 and FourPhonon 1.3, with our own scripts for the force constants", "known_error": "In our test of r²SCAN near 300 K on 7 crystals with such strongly damped phonons, it was typically a factor of 1.4 from the measured value, and mostly too low."}, "notes": ["The crystal is taken as perfectly ordered, and any mixing of its elements on one kind of site, as in a solid solution, would usually lower the conductivity, and greatly if their masses differ widely.", "The conductivity is a mean over directions, for the perfect lattice as it is at 0 K, whether or not that survives to this temperature.", "The force constants were fitted to the forces in 100 randomly displaced supercells, with Born charges found by perturbation theory with r²SCAN.", "The strongest bonds set the cubic forces' share, which says little of a loosely held atom.", "The carriers' medians are weighted by the heat that each mode carries, and that of the free path needn't be the product of the other two. These medians follow whichever modes still carry the heat, so more scattering can raise them.", "Branches are counted from the lowest at each wavevector.", "The phonons' mesh has 700 wavevectors, and a listed mode's share of the heat is that of all its equivalent wavevectors together. The modes nearest Γ also stand for the longer waves that the mesh misses, so their shares, and those of the lowest frequencies, depend on the mesh. The four-phonon rates are sampled at random, so the lifetime and share of a mode that is scattered mostly that way can be far off.", "Tunnelling between branches is in the conductivity, and is left out of the shares of the heat and of the medians.", "Wavevectors q are in the reciprocal axes of the conventional cell.", "The remaining notes are on the crystal's structure and ground state.", "The gap of an oxide of Zn, Cd, In or tetravalent Sn in r²SCAN is often half the real one."], "caution": "Some of these results are doubtful; see the notes after them.", "structure": {"origin_choice": 2, "cell": {"a": 6.013, "b": 9.815, "c": 11.871}, "sites": [["Cd", "16f", 0.125, 0.4407, 0.125], ["Si", "8a", 0.125, 0.125, 0.125], ["O", "32h", 0.0306, 0.2709, 0.4488]], "relaxed_in": "r²SCAN", "starting_structure": "a calculated one from the Materials Project"}, "values": {"conductivity_W_per_m_K": 2.1, "conductivity_by_axis_W_per_m_K": {"a": 1.9, "b": 1.9, "c": 2.5}, "isotopically_pure_conductivity_W_per_m_K": 2.1, "conductivity_in_100_nm_grains_W_per_m_K": 1.8, "conductivity_by_axis_within_one_100_nm_grain_W_per_m_K": {"a": 1.6, "b": 1.6, "c": 2.0}, "frequency_below_which_heat_is_carried_in_100_nm_grains_cm-1": {"50%": 63, "90%": 362}, "percent_of_heat_by_the_lowest_three_branches_in_100_nm_grains": 61, "lattice_thermal_diffusivity_mm2_per_s": 0.69, "isochoric_heat_capacity_MJ_per_m3_K": 3.01, "heat_carriers": {"median_free_path_nm": 12, "median_speed_km_per_s": 2.5, "median_lifetime_ps": 4.1, "percent_of_heat_capacity_that_carries_half_the_heat": 0.56}, "frequency_below_which_heat_is_carried_cm-1": {"50%": 52, "90%": 291}, "percent_of_heat_by_frequency_cm-1": {"0 to 100": 76, "100 to 200": 12, "200 to 300": 3, "300 to 400": 2, "400 to 500": 2, "500 to 600": 1, "over 600": 5}, "percent_of_heat_by_branch": {"1": 20, "2": 25, "3": 24, "4": 2, "5": 4, "6": 1, "7 to 42": 24}, "modes_that_carry_the_most_heat": [{"branch": 3, "at": "q = (0, 0, 1/5)", "equivalent_wavevectors": 2, "frequency_cm-1": 39, "speed_km_per_s": 6.9, "lifetime_ps": 24, "percent_of_heat": 6.7}, {"branch": 3, "at": "q = (0, 1/5, 1/5)", "equivalent_wavevectors": 4, "frequency_cm-1": 47, "speed_km_per_s": 5.6, "lifetime_ps": 9.7, "percent_of_heat": 3.8}, {"branch": 3, "at": "q = (0, 1/5, 0)", "equivalent_wavevectors": 2, "frequency_cm-1": 35, "speed_km_per_s": 5.0, "lifetime_ps": 18, "percent_of_heat": 3.5}, {"branch": 2, "at": "q = (0, 1/5, 1/5)", "equivalent_wavevectors": 4, "frequency_cm-1": 29, "speed_km_per_s": 3.2, "lifetime_ps": 20, "percent_of_heat": 2.6}, {"branch": 2, "at": "q = (1/7, 1/5, 1/5)", "equivalent_wavevectors": 8, "frequency_cm-1": 35, "speed_km_per_s": 2.8, "lifetime_ps": 11, "percent_of_heat": 2.1}, {"branch": 3, "at": "q = (1/7, 1/5, 1/5)", "equivalent_wavevectors": 8, "frequency_cm-1": 63, "speed_km_per_s": 4.8, "lifetime_ps": 3.6, "percent_of_heat": 2.0}, {"branch": 3, "at": "q = (1/7, 0, 1/5)", "equivalent_wavevectors": 4, "frequency_cm-1": 58, "speed_km_per_s": 5.4, "lifetime_ps": 4.6, "percent_of_heat": 2.0}, {"branch": 1, "at": "q = (1/7, 0, 0)", "equivalent_wavevectors": 2, "frequency_cm-1": 21, "speed_km_per_s": 2.5, "lifetime_ps": 27, "percent_of_heat": 1.6}], "heat_capacity_weighted_anharmonic_linewidth_percent_of_frequency": 7.2, "cubic_forces_at_classical_thermal_displacements_percent_of_harmonic": 21, "four_phonon_percent_of_heat_carrying_phonons_scattering": 17, "tunnelling_percent_of_conductivity": 25}, "ground_state": {"method": "r²SCAN", "program": "dft", "energy_above_hull_meV_per_atom": 0, "magnetic_order": "none"}, "notes_on_the_results": {"notes": ["The conductivity would be 17% higher without four-phonon scattering, and 2% higher in the relaxation-time approximation.", "Our own correction for the longest sound waves, which phono3py's mesh samples poorly, gives 10% of the conductivity.", "The grains' walls are taken to scatter every phonon. The conductivity in grains includes 0.53 W/(m K) of tunnelling, which was calculated again with the walls' scattering added to the modes' widths. The values by axis within one grain include tunnelling.", "Tunnelling isn't calculated again for the mean values without four-phonon scattering and with one isotope of each element, but is held at 0.53 W/(m K).", "By the fitted force constants, the lowest optical mode at Γ is 72 cm⁻¹, moving the atoms mostly along a, with 93% of its kinetic energy on Cd; and the lowest mode of the waves that double the cell, at the zone-boundary point q = (0, 0, 1), is 51 cm⁻¹, moving the atoms mostly along b, with 82% of its kinetic energy on Cd and 12% on O. A mode can be low because its atoms are heavy, so these shares needn't show which atom is held most loosely.", "At 600 K its phonons are strongly damped. Heat then also shifts their frequencies, which is left out, and can change the value by a third or more.", "A separate calculation of its harmonic spectrum, by frozen waves, found no imaginary mode at its own wavevectors."]}, "run_times": {"this_property": ["Drawing of randomly displaced supercells: 3 s on 4 vCPUs (Intel Xeon).", "r²SCAN single point, 60 runs: from 8 s (70 atoms, 6 k-points) to 17 s (70 atoms, 9 k-points) on 16 vCPUs (AMD EPYC), summing to 11 min.", "r²SCAN single point, 44 runs: from 12 s (42 atoms, 4 k-points) to 27 s (42 atoms, 12 k-points) on 4 vCPUs (AMD EPYC), summing to 15 min.", "r²SCAN DFPT permittivity and Born charges with their ground state (14 atoms, 96 k-points, further k-points of its own for the field's response): 48 s on 4 vCPUs (AMD EPYC 9R45).", "phono3py and FourPhonon, phonon Boltzmann transport with three-phonon scattering and randomly sampled four-phonon processes, after a fit of force constants to given forces (14 atoms, 700 three-phonon q-points): 4.8 min on 16 vCPUs (Intel Xeon).", "Together these used 5.3 vCPU-hours."]}}